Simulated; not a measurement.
{"formula": "YbPdGe2", "space_group": "Immm", "property": "optical response and colour of a metal", "method": {"name": "r²SCAN", "program": "dft", "known_error": "In our tests on 21 metals, its reflectance near 633 nm missed the measured one by 4 percentage points in the median, but by 19 to 28 in copper, TiN and AuAl₂, and in an earlier test by 38 in VN."}, "notes": ["The spectrum is that of independent particles, without local fields or spin–orbit coupling. The free electrons' damping isn't calculated, but taken as 0.1 eV. The transitions between bands are smeared by 0.1 eV, and their lifetimes, which would smooth peaks and dips, are left out.", "A reflectance is a flat surface's at normal incidence, and the colour is that of its mirror reflection in daylight. They and ε are means over polarisations. The film is free-standing and has that mean ε, and the sunlight is AM1.5G. The sphere is far smaller than the wavelength, and a value for a range is a mean over photon energy.", "Correlation, which makes the electrons of a narrow f band heavier, is left out, so the real plasma energies are probably lower. r²SCAN misplaces the f levels of Yb, so the transitions from or to them are unreliable.", "The lowest plasmon is taken as the first energy at which ε₁ rises through zero with an ε₂ under 2, or under 5 if that zero is sharp. The strongest peak of energy loss can lie far higher. Over 8 eV ε₁ often grazes zero, so the plasmon can be many eV wide, and another zero could have counted. Its energy hasn't been tested against measurement.", "The remaining notes are on the crystal's structure and ground state.", "r²SCAN binds trivalent Yb too weakly, by about 0.6 eV for each Yb atom beyond its usual error, and divalent YbCl₂ by 0.4, in our tests against measurement. It also puts Yb's filled 4f levels too high, which narrows the gap of a compound of divalent Yb or closes it."], "caution": "The crystal's structure or ground state is in some doubt; see the notes after the results.", "values": {"unscreened_plasma_energy_of_free_electrons_eV": 2.82, "least_unscreened_plasma_energy_over_polarisations_eV": 1.91, "polarisation_of_plasmon_and_onset": "along a", "lowest_plasmon_eV": 15.37, "interband_onset_eV": null, "reflectance_percent": {"450 nm": 48, "550 nm": 52, "633 nm": 54, "650 nm": 54}, "permittivity_at_633_nm": {"ε1": -2.5, "ε2": 18}, "interband_ε2": {"0.5 eV": 76, "0.75 eV": 56, "1 eV": 31, "1.25 eV": 27, "1.5 eV": 25, "2 eV": 17, "3 eV": 11, "5 eV": 8.6}, "plasmonic_quality_−ε1/ε2_at_633_nm": 0.14, "colour_CIELAB": {"L*": 77, "a*": 1, "b*": 5, "C*": 5}, "sunlight_absorbed_by_an_opaque_piece_percent": 43, "daylight_through_a_10_nm_film_percent": 28, "width_of_hyperbolic_range_eV": 0.0, "absorption_of_a_small_sphere_in_water_um2_per_um3": {"400 to 700 nm": 18, "700 to 1350 nm": 5.9}, "mean_interband_ε2_from_800_to_2500_nm": 41}, "structure": {"cell": {"a": 4.344, "b": 8.831, "c": 16.114}, "sites": [["Yb", "4g", 0, 0.2387, 0], ["Yb", "4i", 0, 0, 0.2028], ["Pd", "8l", 0, 0.2497, 0.352], ["Ge", "4i", 0, 0, 0.4236], ["Ge", "4j", 0.5, 0, 0.0749], ["Ge", "8l", 0, 0.3507, 0.1966]], "relaxed_in": "r²SCAN", "starting_structure": "a calculated one from the Materials Project"}, "ground_state": {"method": "r²SCAN", "program": "dft", "energy_above_hull_meV_per_atom": 0, "magnetic_order": "none"}, "notes_on_the_results": {"notes": ["The free electrons' plasma energy is 2.82 eV (3.8 along a, 1.9 along b and 2.4 along c). The plasmon is given for light polarised along a, where the crystal conducts best. That polarisation's ε₁ first rises through zero at 1.55 eV, but with an ε₂ of 13 that is too damped to count as a plasmon. The lowest zero that is sharp, or has little loss, is the plasmon at 15.37 eV.", "For light polarised along a, the ε₂ of the transitions between bands is already over 1 at 0.3 eV, the lowest energy that is looked at, so no onset is given. A clear window, in which it stays under 1 just above the plasmon, is looked for only where the plasmon lies under 5 eV.", "At 633 nm, by axis, ε is 1.6 + 14i along a, −0.15 + 18i along b and −9.1 + 22i along c. Depending on the polarisation, it reflects 46% along a, 52% along b and 64% along c, a contrast of 18 points.", "The absorption of a small sphere of it in water has no strong, clear peak between 0.5 and 5 eV, but rises to 59 μm² per μm³ by 5 eV. The sphere's plasmon needs ε₁ near −3.5 and a small ε₂.", "From 1.56 eV to 4.13 eV, ε₁ is negative for one polarisation and positive for another, and that is the widest of several such stretches. But to count as hyperbolic it has to be larger in size than ε₂ in both, and no such range is 0.05 eV wide. Within that stretch it comes nearest at 3.20 eV, where ε is 1.4 + 11i along a, 2.8 + 12i along b and −3.5 + 8.6i along c.", "The remaining notes are on the crystal's structure and ground state.", "Learned potentials relaxed some other structures of this formula and put them higher, and DFT didn't calculate them, so one may still be lower.", "Spin–orbit coupling takes the ground state's density of states at the Fermi level from 0.60 to 1.73 per eV per atom. So large a change may come from a sharp peak, and is then unreliable."]}, "run_times": {"this_property": ["r²SCAN single point with independent-particle optics (16 atoms, 225 k-points, 273 bands, k·p interpolation between the k-points): 86 s on 16 vCPUs (AMD EPYC)."]}}